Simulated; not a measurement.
{"formula": "InF3", "space_group": "R-3c", "property": "vacancy", "of": {"defect": "F vacancy", "charge": 0}, "method": {"name": "r²SCAN supercell, relaxed in a fixed cell", "program": "dft", "known_error": "In 25 pure metals the vacancy's energy was 0.3 eV from the measured one on average and up to 1.1 eV off, and five vacancies other than O's in compounds with a gap were 0.2 to 1.1 eV too low; no alloy or metallic compound was checked, and of magnetic compounds only two oxides, whose O vacancies were 0.3 and 0.9 eV too high."}, "notes": ["It is in a supercell of 64 atoms that repeats every 10.6 Å.", "In the compound the chemical potential of F is at most its element's, and wherever it is lower, the vacancy costs less by as much.", "Only the neutral defect was calculated, though in a crystal with a gap a charged one may cost less.", "The remaining notes are on the crystal's structure and ground state.", "The gap of a halide in r²SCAN is typically 25 to 35% too narrow, by our tests."], "values": {"formation_energy_with_its_atom_put_in_its_element_eV": 5.26, "the_same_with_no_atom_moved_eV": 5.35, "element_as": "F₂ molecules", "change_of_net_moment_muB": 1.0}, "structure": {"cell": {"a": 5.294, "c": 14.604}, "sites": [["In", "6b", 0, 0, 0], ["F", "18e", 0.3667, 0, 0.25]], "relaxed_in": "r²SCAN", "starting_structure": "a measured one from the Crystallography Open Database"}, "ground_state": {"method": "r²SCAN", "program": "dft", "energy_above_hull_meV_per_atom": 0, "magnetic_order": "none"}, "notes_on_the_results": {"notes": ["Relaxing moves the nearest atoms: 2 In by 0.15 Å inwards.", "The crystal's gap in r²SCAN is 5.13 eV, and the vacancy leaves 1.0 electrons in it, about 3.8 eV above the valence band. Its empty levels lie down to about 0.3 eV under the conduction band.", "A learned potential (PET-OMat) gave DFT its first guess, and found no other low minimum by pushing the atoms around this vacancy."]}, "run_times": {"this_property": ["The learned potential PET-OMat, relaxations of a supercell with a vacancy (63 atoms, 1 defect position): 32 s on 16 vCPUs (Intel Xeon).", "r²SCAN relaxation in a fixed cell, 3 runs (9 k-points): from 18 s (64 atoms, 5 steps) to 42 s (63 atoms, spin-polarised, 5 steps) on 16 vCPUs (AMD EPYC), summing to 92 s.", "r²SCAN single point, 4 runs (63 atoms, spin-polarised): from 22 s (9 k-points) to 33 s (16 k-points) on 16 vCPUs (AMD EPYC), summing to 1.7 min.", "r²SCAN single point, 2 runs (8 atoms): 5 s (72 k-points) and 6 s (128 k-points) on 4 vCPUs (AMD EPYC).", "Together these used 62 vCPU-minutes.", "Its runs, timed or not, include those on the perfect crystal, but not any shared ones behind its element's energy."]}}